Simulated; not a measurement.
{"formula": "CrNiP", "space_group": "Pnma", "property": "dilute substitutional solute", "of": {"solute": "Nb"}, "method": {"name": "r²SCAN supercell, relaxed in a fixed cell and corrected for its strain", "program": "dft", "known_error": "In pure non-magnetic metals, plain r²SCAN missed 22 measured heats of solution by 0.13 eV on average and up to 0.5, 32 changes of volume by 0.6 Å³ and up to 3.8, with transition metals' the worst, and 18 bindings with a vacancy by 0.07 eV and up to 0.2, and all three heats at saturation were 0.3 to 0.7 eV too high; no compound was checked; no magnet was checked in this functional."}, "notes": ["One atom of Nb took the place of one of Cr or Ni or P in a ferromagnetic supercell of 72 atoms that repeats every 9.7 Å, and the atoms were relaxed in the fixed cell. Each of three unlike sites was calculated.", "The remaining notes are on the crystal's structure and ground state.", "r²SCAN can give a metal moments that are too large, or that the real one lacks, and can choose the wrong order.", "r²SCAN's large moments on Cr made several metals' volumes over 5% too large in our tests."], "values": {"replaces": "Cr", "heat_of_solution_from_its_element_eV": -1.38, "chemical_potential_of_the_replaced_atom_for_that_heat_from_its_element_eV": -0.87, "heat_of_solution_at_saturation_eV": 0.38, "change_of_volume_Å3_per_solute_atom": 4.9, "solute_moment_μB": 0.1}, "structure": {"cell": {"a": 5.942, "b": 3.519, "c": 6.795}, "sites": [["Cr", "4c", 0.0319, 0.25, 0.1711], ["Ni", "4c", 0.138, 0.25, 0.5629], ["P", "4c", 0.2581, 0.25, 0.8729]], "relaxed_in": "r²SCAN", "starting_structure": "a calculated one from the Materials Project"}, "ground_state": {"method": "r²SCAN", "program": "dft", "energy_above_hull_meV_per_atom": 0, "magnetic_order": "ferromagnetic"}, "notes_on_the_results": {"notes": ["Its heat of solution on Cr is −1.38 eV, counted from bcc Nb (space group Im-3m), so dissolving it gives off heat. That is for the growth of the host that favours the solute most, with a chemical potential, counted from the element at 0 K, of −0.87 eV for Cr, in equilibrium with solid Ni₅P₄ from the Materials Project and solid NiP₂ from the Materials Project. The heat would be 1.63 eV on Ni and 3.16 eV on P, in the growth that favours each. So those differences needn't be site preferences. The Nb prefers the site of Cr to that of Ni by 3.05 eV where the host is grown poorest in Cr, the site of Cr to that of Ni by 2.99 eV where it is poorest in Ni, and the site of Cr to that of Ni by 2.84 eV where it is poorest in P. At saturation the heat on Cr is 0.38 eV, with chemical potentials, counted from the elements at 0 K, of −1.64 eV for Nb and −0.74 eV for Cr, in equilibrium with solid NbNiP from the Materials Project. The higher the heat at saturation, the less dissolves.", "With the Nb on Cr, relaxing moves the nearest atoms: 5 P by 0.03 Å outwards on average; 6 Ni by 0.02 Å outwards on average. The Nb ends 0.03 Å off the site, and as nearest neighbours has 5 P at 2.48 to 2.59 Å and 6 Ni at 2.73 to 2.82 Å. By the cell's stress and the host's bulk modulus, each atom of Nb would swell the crystal by 4.9 Å³, or 42% of a mean atom's volume. The Nb has a moment of 0.13 μB, along the host's. It changes the crystal's net moment by −1.73 μB.", "On Ni the Nb would change the volume by +10.8 Å³, has a moment of 0.17 μB against the host's, and has 4 P at 2.38 to 2.42 Å, 2 Ni at 2.61 Å and 6 Cr at 2.74 to 2.82 Å. On P it would change the volume by +9.0 Å³, has a moment of 0.55 μB against the host's, and has 4 Ni at 2.37 to 2.58 Å and 5 Cr at 2.43 to 2.70 Å.", "No site between the atoms was calculated. Each cell was relaxed again after the Nb had been pushed 0.3 Å off its place, so that no symmetry could hold it. That gained no more than 0.02 eV. A lower form may still have been missed. Zero-point motion and the entropy of vibrations are left out."]}, "run_times": {"this_property": ["Choice of a supercell: 2 s on 16 vCPUs (AMD EPYC).", "r²SCAN single point, 12 runs (spin-polarised): from 85 s (12 atoms, 1,080 k-points) to 15 min (72 atoms, 180 k-points) on 16 vCPUs, summing to 59 min.", "r²SCAN relaxation in a fixed cell, 9 runs (72 atoms, 24 k-points, spin-polarised): from 2.5 min (4 steps) to 3.7 min (6 steps) on 16 vCPUs (AMD EPYC), summing to 27 min.", "Together these used 23 vCPU-hours.", "Its runs, timed or not, include those on the perfect crystal, but not any shared ones behind its elements' energies and its competing phases."]}}